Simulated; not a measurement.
{"formula": "Ca5Au4", "space_group": "P2_1/c", "property": "Bader charges", "method": {"name": "r²SCAN, with Bader's analysis of the density", "program": "our DFT code", "known_error": "In our tests on over 100 crystals, our DFT code's and VASP's mean charges of an element differed by 0.01 e in the median, and by about 0.3 e at most, in perchlorates, where our DFT code's match a calculation with all the electrons."}, "notes": ["Sites are numbered by element in the order of the structure's list, and are given only where an element's atoms differ by 0.05 e or more.", "A Bader charge is not an oxidation state: in a salt it's usually smaller, and in an alloy it also counts how the atoms share the space.", "Our own script averages the atoms' charges, and gives any maximum of the density on a bond between two like atoms of a non-metal or metalloid to those atoms.", "Electrons between the atoms, as in an electride, count as an atom's unless the density has a maximum there.", "The values leave out spin–orbit coupling."], "values": {"mean_charges_e": {"Ca": 1.37, "Au": -1.72}, "charges_of_unlike_sites_e": {"Ca1": 1.33, "Ca2": 1.36, "Ca3": 1.41, "Au1": -1.66, "Au2": -1.77}, "mean_basin_volumes_Å3": {"Ca": 15.1, "Au": 40.0}}, "structure": {"cell": {"a": 8.04, "b": 8.04, "c": 7.722, "beta": 109.2}, "sites": [["Ca", "2a", 0, 0, 0], ["Ca", "4e", 0.2564, 0.1712, 0.7523], ["Ca", "4e", 0.3074, 0.6784, 0.9302], ["Au", "4e", 0.0131, 0.631, 0.1288], ["Au", "4e", 0.4183, 0.0321, 0.1425]], "relaxed_in": "r²SCAN", "starting_structure": "a measured one from the Crystallography Open Database"}, "ground_state": {"method": "r²SCAN", "program": "our DFT code", "energy_above_hull_meV_per_atom": 0, "magnetic_order": "none"}, "run_times": {"this_property": ["Our DFT code, r²SCAN single point with Bader charges (18 atoms, 180 k-points): 25 s on 16 vCPUs (AMD EPYC)."]}}